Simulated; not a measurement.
{"formula": "P4O10", "space_group": "R3c", "property": "relaxed structure and ground state", "method": {"name": "rVV10", "program": "VASP 6.6.1", "in_general": "The crystal is relaxed with density functional theory in VASP, a plane-wave PAW code, using rVV10, a nonlocal van der Waals functional, with spin. DFT starts from a learned potential's guess (PET-MAD or PET-OMat) where that lies near the starting structure, and from the starting structure too where the guess goes far. A few collinear magnetic orders are tried wherever a moment survives, and the relaxation keeps the starting symmetry unless such an order lowers it. All this is at 0 K, for perfectly ordered crystals, without zero-point energy, spin–orbit coupling or a Hubbard U. VASP gives the energies, forces and stresses, and our own optimiser moves the atoms and the cell, with the stress corrected for the finite cutoff."}, "notes": ["Its formula, as written here, counts as 2 formula units."], "structure": {"cell": {"a": 10, "c": 13.539}, "sites": [["P", "6a", 0, 0, 0], ["P", "18b", 0.0024, 0.1655, 0.1721], ["O", "6a", 0, 0, 0.3927], ["O", "18b", 0.0047, 0.149, 0.0525], ["O", "18b", 0.0043, 0.3035, 0.2081], ["O", "18b", 0.1478, 0.0024, 0.7053]], "relaxed_in": "rVV10", "starting_structure": "a measured one from the Crystallography Open Database", "before_relaxation": {"space_group": "R3c", "cell": {"a": 10.229, "c": 13.526}, "sites": [["P", "6a", 0, 0, 0], ["P", "18b", 0.0152, 0.1641, 0.1688], ["O", "6a", 0, 0, 0.3883], ["O", "18b", 0.0169, 0.1468, 0.0515], ["O", "18b", 0.0275, 0.2974, 0.207], ["O", "18b", 0.1417, 0.0169, 0.7004]]}}, "values": {"volume_Å3_per_atom": 13.96, "density_g_per_cm3": 2.41, "formation_energy_eV_per_atom": -1.927, "band_gap_eV": 5.18, "least_direct_gap_eV": 5.23, "magnetic_order": "none"}, "measured": ["Measured at an unlisted temperature: a = 10.229 Å and c = 13.526 Å (Cruickshank, Acta Crystallographica 17, 677, 1964; COD 2310555). The relaxed volume is 4.3% smaller. In the measured cell, the relaxed fractional coordinates put every atom within 0.28 Å of its measured place. One P atom's 4 nearest O in the measured crystal lie at a mean of 1.53 Å, and in the relaxed one the same atoms lie at a mean of 1.58 Å. Either the calculation or the measurement may be at fault, since published coordinates are often much less sure than the cell."], "notes_on_the_results": {"notes": ["Relaxed P₄O₁₀ (its formula unit is taken as P₂O₅): space group R3c, 28 atoms in the primitive cell, 13.96 Å³ per atom, 2.41 g/cm³", "Neighbours: P1 has 4 O (1 at 1.45 and 3 at 1.63 Å). P2 has 4 O (1 at 1.45, 1 at 1.62 and 2 at 1.63 Å). O1 has 1 P at 1.45 Å. O2 has 2 P at 1.63 Å (122° apart). O3 has 1 P at 1.45 Å. O4 has 2 P at 1.62 and 1.63 Å (122° apart).", "The strongest bonds, judged by their lengths, form separate P₄O₁₀ groups, and the shortest contact between those is O–O at 2.93 Å.", "DFT ends in this structure both from the starting structure and from a learned potential's guess.", "Formation energy: −1.927 eV per atom, from black P (space group Cmce; measured enthalpies usually start from red P or else from white P, which lies higher) and O₂ molecules.", "Magnetism: no moments survive from a start with parallel spins.", "Band gap (rVV10): 5.18 eV, indirect, from a point near k = (0.33, 0.33, 0) to Γ. The least direct gap is 5.23 eV, at Γ. Here k is in the reciprocal axes of the conventional cell."]}, "run_times": {"this_calculation": ["VASP, rVV10 single point, 2 runs (28 atoms, 3×3×3 k-mesh, spin-polarised, light settings): 64 to 71 s each on 32 vCPUs (Intel Xeon).", "The learned potential PET-OMat, finite-difference Hessian to precondition DFT's relaxation, 3 runs (28 atoms): 9 to 11 s each on 4 vCPUs (Intel Xeon), summing to 31 s.", "VASP, rVV10 relaxation, 3 runs (28 atoms): from 3.0 min (54 k-points, 3 steps) to 7.2 min (3×3×3 k-mesh, 10 steps) on 32 vCPUs, summing to 15 min.", "VASP, rVV10 single point with band energies (28 atoms, 32 k-points, bands at 42 k-points): 2.5 min on 32 vCPUs (AMD EPYC).", "Together these used 11 vCPU-hours."]}}